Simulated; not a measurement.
{"material": "Ru(0001) on BaO-ended BaSnO₃(001) (cubic perovskite structure)", "family": "metal films on oxides and halides", "design": {"metal": "Ru(0001)", "substrate": "BaSnO3(001):BaO"}, "interface": "Ru(0001) on BaO-ended BaSnO₃(001) (cubic perovskite structure)", "metal_structure": "hcp", "model": "A clean film on a clean face, at 0 K. It is strained to a common cell with at least six of its atoms to a layer, and never to a smaller one or a multiple of that, even where the two lattices match, so it usually meets the face at many different sites. The work of adhesion is the work to part them, or twice the metal's surface energy if that is less. The contact angle follows from it by the Young–Dupré equation.", "method": "r²SCAN+rVV10 with PAW at 450 eV, in the DFT code. The learned potential PET-MAD searched for the face's reconstruction and the film's placing, and DFT relaxed the lowest that it found, with the ceramic's lower half held and the film's outer layers rigid. There is no dipole correction. Each material's crystal and surface energy, and an insulator's band edges, were calculated once beforehand, and aren't among this design's timed runs.", "check_against_measurements": {"summary": "The work of adhesion was compared with published wetting, mostly read at second hand (Harding 1970, Ogino 1973, Li 1992, Gladkikh 2015, and others). Nearly all is of liquid drops, whose works were divided by 0.78, the median ratio of the liquids' measured tensions to the calculated surface energies. On 46 pairs, changes were 0.73 J/m² off, against 0.84 for predicting none, but changes of substrate alone were no better than predicting none, and Fe, Co and Ni on silica came out about 1 J/m² too low. So the least change is supported only for a change of metal. A single contact angle, fitted to all pairs, does better, at 0.60. Pairs that reacted in the laboratory were left out, though some are allowed here, such as Ti on MgO. The angle was not scored, and the height and the barrier are unchecked. Three pairs that were found later, on Y₂O₃ and BaTiO₃, were missed by 0.4 to 0.6 J/m², and leave those figures nearly as they are. Only 16 of the listed crystals were compared, so the rest are unchecked, as are films of Sb, Bi and compounds.", "properties": {"work of adhesion": {"bar": "missed, with an error in a change of 0.73 J/m² where at most 0.45 was allowed, and 73% of signs right where 80% were needed", "least_change_taken_as_resolved": "0.8 J/m²"}}, "failed": {"a work of adhesion's change between two substrates": "an error in a change of 0.68 J/m², against a bar of 0.45 and 0.60 for predicting no change"}}, "warnings": ["A barrier below about 1 eV may be no barrier at all, since r²SCAN's Fermi level stops near its own conduction edge, which lies up to 0.8 eV below HSE06's."], "caution": "Some of these results are doubtful; see the notes after them.", "work_of_adhesion_J_per_m2": 0.82, "work_to_part_J_per_m2": 0.82, "work_to_part_before_sides_relax_J_per_m2": 2.02, "work_to_part_by_PET_MAD_J_per_m2": 0.66, "given_back_as_sides_relax_J_per_m2": {"film": 0.81, "ceramic": 0.4}, "contact_angle_degrees": 138, "metal_surface_energy_J_per_m2": 3.24, "ceramic_surface_energy_mean_of_both_faces_J_per_m2": 1.4, "first_layer_above_highest_ceramic_atom_angstrom": 2.53, "first_layer_to_nearest_ceramic_atom": {"Ru–Ba": {"least_angstrom": 3.21, "mean_angstrom": 3.53, "film_atoms": 17, "film_atoms_near_the_least": 10, "near_means_within_angstrom": 0.35}, "Ru–O": {"least_angstrom": 1.92, "mean_angstrom": 3.32, "film_atoms": 17, "film_atoms_near_the_least": 3, "near_means_within_angstrom": 0.35}, "Ru–Sn": {"least_angstrom": 4.21, "mean_angstrom": 5.31, "film_atoms": 17, "film_atoms_near_the_least": 3, "near_means_within_angstrom": 0.35}}, "in_the_top_angstrom_of_a_cell_of_the_bare_face": "1 O and 1 Ba", "area_angstrom2": 101.8, "film_principal_strains": [0.0056, -0.0541], "angle_as_laid_between_film_shortest_in_plane_bond_and_face_shortest_repeat_degrees": 10.3, "k_mesh": [3, 3, 1], "electron_barrier_with_HSE06_edges_eV": -0.28, "ceramic_HSE06_gap_on_its_mesh_eV": 2.64, "barrier_range_over_the_middle_atoms_eV": 0.93, "barrier_definition": "The bulk's HSE06 conduction edge, lined up on the electrostatic potential at the slab's middle atoms, less the slab's r²SCAN+rVV10 Fermi level. The range is the span of those atoms' line-ups. That span is between single sites of a thin, relaxed slab, and isn't the mean's error. In 173 test designs the innermost atoms alone moved the mean by at most about 0.25 eV.", "bulk_HSE06_and_r2SCAN_edges_seconds_on_16_CPUs": 5, "structure_relaxed_by_PET_MAD": {"cell_angstrom": [[4.118, 8.237, 0.0], [-8.237, 8.237, 0.0], [0.0, 0.0, 26.745]], "elements": ["Ba", "Ba", "Ba", "Ba", "Ba", "Ba", "O", "O", "O", "O", "O", "O", "Sn", "Sn", "Sn", "Sn", "Sn", "Sn", "O", "O", "O", "O", "O", "O", "O", "O", "O", "O", "O", "O", "Ba", "Ba", "Ba", "Ba", "Ba", "Ba", "O", "O", "O", "O", "O", "O", "Sn", "Sn", "Sn", "Sn", "Sn", "Sn", "O", "O", "O", "O", "O", "O", "O", "O", "O", "O", "O", "O", "Ru", "Ru", "Ru", "Ru", "Ru", "Ru", "Ru", "Ru", "Ru", "Ru", "Ru", "Ru", "Ru", "Ru", "Ru", "Ru", "Ru", "Ru", "Ru", "Ru", "Ru", "Ru", "Ru", "Ru", "Ru", "Ru", "Ru", "Ru", "Ru", "Ru", "Ru", "Ru", "Ru", "Ru", "Ru", "Ru", "Ru", "Ru", "Ru", "Ru", "Ru", "Ru", "Ru", "Ru", "Ru", "Ru", "Ru", "Ru", "Ru", "Ru", "Ru", "Ru", "Ru", "Ru", "Ru", "Ru", "Ru", "Ru", "Ru", "Ru", "Ru", "Ru", "Ru", "Ru", "Ru", "Ru", "Ru", "Ru"], "positions_angstrom": [[-4.074, 4.041, 11.615], [-3.984, 8.174, 11.667], [-4.076, 12.186, 11.634], [-0.039, 0.171, 11.635], [-0.136, 4.182, 11.654], [-0.038, 8.314, 11.614], [2.067, 10.358, 11.612], [-2.058, 6.176, 11.631], [-2.058, 10.242, 11.616], [-2.187, 14.305, 11.925], [-6.169, 10.278, 12.173], [2.205, 6.288, 11.924], [-2.064, 2.072, 9.592], [-2.059, 6.18, 9.605], [-2.05, 10.284, 9.593], [-6.197, 6.173, 9.595], [-6.174, 10.296, 9.555], [2.085, 6.185, 9.596], [0.002, 10.296, 9.582], [-4.18, 6.176, 9.72], [-4.172, 10.262, 9.687], [-4.116, 14.413, 9.709], [0.06, 2.093, 9.687], [0.066, 6.182, 9.721], [-2.039, 4.132, 9.561], [-2.071, 8.225, 9.567], [-2.094, 12.374, 9.665], [-6.192, 8.241, 9.81], [2.08, 4.115, 9.812], [2.102, 8.219, 9.664], [-4.118, 4.118, 7.528], [-4.118, 8.237, 7.528], [-4.118, 12.355, 7.528], [0.0, 0.0, 7.528], [-0.0, 4.118, 7.528], [-0.0, 8.237, 7.528], [-2.059, 2.059, 7.528], [-2.059, 6.178, 7.528], [-2.059, 10.296, 7.528], [-6.178, 6.178, 7.528], [-6.178, 10.296, 7.528], [2.059, 6.178, 7.528], [-2.059, 2.059, 5.517], [-2.059, 6.177, 5.517], [-2.059, 10.295, 5.517], [-6.177, 6.177, 5.517], [-6.177, 10.295, 5.517], [2.059, 6.177, 5.517], [0.0, 10.296, 5.5], [-4.118, 6.177, 5.5], [-4.118, 10.296, 5.5], [-4.118, 14.414, 5.5], [0.0, 2.059, 5.5], [0.0, 6.177, 5.5], [-2.059, 4.118, 5.5], [-2.059, 8.236, 5.5], [-2.059, 12.354, 5.5], [-6.177, 8.236, 5.5], [-6.177, 12.354, 5.5], [2.06, 8.236, 5.5], [-5.272, 7.896, 14.877], [-6.155, 10.291, 14.099], [-7.052, 12.65, 14.828], [-0.536, 2.459, 14.817], [-1.58, 4.95, 14.847], [-2.494, 7.428, 14.855], [-3.605, 9.914, 14.849], [-4.378, 12.547, 14.818], [-5.818, 14.618, 13.818], [0.112, 6.874, 14.82], [-0.907, 9.404, 14.824], [-1.844, 11.852, 14.822], [-2.407, 14.196, 13.817], [-7.933, 7.989, 14.827], [1.875, 8.742, 14.834], [0.927, 11.203, 14.847], [-4.194, 5.514, 14.828], [-3.983, 6.965, 16.952], [-4.972, 9.403, 16.972], [-5.918, 11.789, 16.946], [-7.582, 9.836, 16.89], [-0.338, 4.028, 16.91], [-1.325, 6.466, 16.96], [-2.301, 8.912, 16.941], [-3.262, 11.342, 16.944], [-4.225, 13.772, 16.982], [1.364, 5.988, 16.946], [0.36, 8.409, 16.911], [-0.589, 10.844, 16.938], [-1.566, 13.274, 16.951], [-6.657, 7.426, 16.995], [-5.199, 16.136, 16.983], [2.085, 10.328, 16.95], [-3.013, 4.521, 16.942], [-5.193, 7.896, 19.117], [-6.162, 10.318, 19.117], [-7.131, 12.741, 19.117], [-0.59, 2.566, 19.117], [-1.559, 4.988, 19.117], [-2.528, 7.411, 19.117], [-3.497, 9.834, 19.117], [-4.466, 12.256, 19.117], [-5.435, 14.679, 19.117], [0.137, 6.926, 19.117], [-0.832, 9.349, 19.117], [-1.801, 11.772, 19.117], [-2.77, 14.194, 19.117], [-7.857, 8.38, 19.117], [1.833, 8.865, 19.117], [0.864, 11.287, 19.117], [-4.224, 5.473, 19.117], [-3.981, 6.927, 21.245], [-4.95, 9.349, 21.245], [-5.919, 11.772, 21.245], [-7.615, 9.834, 21.245], [-0.348, 4.02, 21.245], [-1.317, 6.442, 21.245], [-2.286, 8.865, 21.245], [-3.255, 11.287, 21.245], [-4.224, 13.71, 21.245], [1.348, 5.958, 21.245], [0.379, 8.38, 21.245], [-0.59, 10.803, 21.245], [-1.559, 13.225, 21.245], [-6.646, 7.411, 21.245], [-5.193, 16.132, 21.245], [2.075, 10.318, 21.245], [-3.012, 4.504, 21.245]]}, "structure_relaxed_by_DFT": {"cell_angstrom": [[4.118, 8.237, 0.0], [-8.237, 8.237, 0.0], [0.0, 0.0, 26.745]], "elements": ["Ba", "Ba", "Ba", "Ba", "Ba", "Ba", "O", "O", "O", "O", "O", "O", "Sn", "Sn", "Sn", "Sn", "Sn", "Sn", "O", "O", "O", "O", "O", "O", "O", "O", "O", "O", "O", "O", "Ba", "Ba", "Ba", "Ba", "Ba", "Ba", "O", "O", "O", "O", "O", "O", "Sn", "Sn", "Sn", "Sn", "Sn", "Sn", "O", "O", "O", "O", "O", "O", "O", "O", "O", "O", "O", "O", "Ru", "Ru", "Ru", "Ru", "Ru", "Ru", "Ru", "Ru", "Ru", "Ru", "Ru", "Ru", "Ru", "Ru", "Ru", "Ru", "Ru", "Ru", "Ru", "Ru", "Ru", "Ru", "Ru", "Ru", "Ru", "Ru", "Ru", "Ru", "Ru", "Ru", "Ru", "Ru", "Ru", "Ru", "Ru", "Ru", "Ru", "Ru", "Ru", "Ru", "Ru", "Ru", "Ru", "Ru", "Ru", "Ru", "Ru", "Ru", "Ru", "Ru", "Ru", "Ru", "Ru", "Ru", "Ru", "Ru", "Ru", "Ru", "Ru", "Ru", "Ru", "Ru", "Ru", "Ru", "Ru", "Ru", "Ru", "Ru"], "positions_angstrom": [[-4.074, 4.049, 11.602], [-3.986, 8.184, 11.642], [-4.078, 12.181, 11.591], [-0.032, 0.164, 11.606], [-0.137, 4.166, 11.639], [-0.044, 8.299, 11.598], [2.067, 10.353, 11.583], [-2.055, 6.173, 11.598], [-2.065, 10.232, 11.58], [-2.21, 14.292, 11.898], [-6.157, 10.258, 12.126], [2.216, 6.291, 11.894], [-2.067, 2.069, 9.583], [-2.059, 6.175, 9.596], [-2.049, 10.28, 9.581], [-6.2, 6.168, 9.606], [-6.177, 10.292, 9.566], [2.083, 6.182, 9.607], [0.001, 10.293, 9.551], [-4.183, 6.173, 9.692], [-4.173, 10.258, 9.639], [-4.118, 14.41, 9.672], [0.057, 2.092, 9.647], [0.065, 6.178, 9.688], [-2.046, 4.13, 9.526], [-2.072, 8.22, 9.526], [-2.094, 12.37, 9.625], [-6.194, 8.235, 9.776], [2.075, 4.113, 9.782], [2.097, 8.216, 9.628], [-4.118, 4.118, 7.528], [-4.118, 8.237, 7.528], [-4.118, 12.355, 7.528], [0.0, 0.0, 7.528], [0.0, 4.118, 7.528], [0.0, 8.237, 7.528], [-2.059, 2.059, 7.528], [-2.059, 6.178, 7.528], [-2.059, 10.296, 7.528], [-6.178, 6.178, 7.528], [-6.178, 10.296, 7.528], [2.059, 6.178, 7.528], [-2.059, 2.059, 5.517], [-2.059, 6.177, 5.517], [-2.059, 10.295, 5.517], [-6.177, 6.177, 5.517], [-6.177, 10.295, 5.517], [2.059, 6.177, 5.517], [0.0, 10.296, 5.5], [-4.118, 6.177, 5.5], [-4.118, 10.296, 5.5], [-4.118, 14.414, 5.5], [0.0, 2.059, 5.5], [0.0, 6.177, 5.5], [-2.059, 4.118, 5.5], [-2.059, 8.236, 5.5], [-2.059, 12.354, 5.5], [-6.177, 8.236, 5.5], [-6.177, 12.354, 5.5], [2.06, 8.236, 5.5], [-5.286, 7.889, 14.848], [-6.148, 10.302, 14.07], [-7.036, 12.668, 14.817], [-0.491, 2.473, 14.813], [-1.609, 4.978, 14.819], [-2.463, 7.409, 14.837], [-3.607, 9.911, 14.832], [-4.368, 12.519, 14.769], [-5.798, 14.614, 13.796], [0.142, 6.904, 14.814], [-0.928, 9.431, 14.812], [-1.846, 11.842, 14.807], [-2.44, 14.186, 13.8], [-7.956, 7.947, 14.807], [1.849, 8.77, 14.807], [0.973, 11.201, 14.815], [-4.21, 5.527, 14.812], [-3.991, 6.961, 16.916], [-4.982, 9.401, 16.928], [-5.915, 11.792, 16.924], [-7.598, 9.836, 16.903], [-0.342, 4.028, 16.87], [-1.331, 6.468, 16.922], [-2.307, 8.912, 16.902], [-3.273, 11.339, 16.91], [-4.226, 13.782, 16.941], [1.35, 5.984, 16.921], [0.363, 8.41, 16.89], [-0.584, 10.843, 16.898], [-1.568, 13.265, 16.938], [-6.657, 7.418, 16.975], [-5.22, 16.134, 16.959], [2.077, 10.329, 16.902], [-3.014, 4.519, 16.893], [-5.197, 7.898, 19.059], [-6.166, 10.32, 19.059], [-7.135, 12.743, 19.059], [-0.594, 2.568, 19.059], [-1.563, 4.991, 19.059], [-2.532, 7.413, 19.059], [-3.501, 9.836, 19.059], [-4.47, 12.258, 19.059], [-5.439, 14.681, 19.059], [0.133, 6.929, 19.059], [-0.836, 9.351, 19.059], [-1.805, 11.774, 19.059], [-2.774, 14.196, 19.059], [-7.861, 8.382, 19.059], [1.829, 8.867, 19.059], [0.86, 11.289, 19.059], [-4.228, 5.475, 19.059], [-3.985, 6.929, 21.187], [-4.954, 9.351, 21.187], [-5.923, 11.774, 21.187], [-7.619, 9.836, 21.187], [-0.352, 4.022, 21.187], [-1.321, 6.444, 21.187], [-2.29, 8.867, 21.187], [-3.259, 11.289, 21.187], [-4.228, 13.712, 21.187], [1.344, 5.96, 21.187], [0.375, 8.382, 21.187], [-0.594, 10.805, 21.187], [-1.563, 13.227, 21.187], [-6.65, 7.413, 21.187], [-5.197, 16.134, 21.187], [2.071, 10.32, 21.187], [-3.016, 4.506, 21.187]]}, "notes_on_the_results": {"known_limit": "The size of a negative barrier is unsure. Such a value says only that this method finds no barrier, with r²SCAN+rVV10's Fermi level above even HSE06's bulk conduction edge. On this face the value doesn't converge with the slab's thickness, as the ceramic's edge slopes right through the slab, perhaps because the film charges its tin-ended far face. ", "warnings": ["The first layer has been pulled out of shape. For 1 of its 17 Ru, the nearest atom of the film's other layers is 3.38 Å away, against 2.59 Å as it was laid. Parting the film just behind that layer wasn't calculated.", "The ceramic's top, from which the height is taken, is at its highest O, and 0.47 Å above the bare face's. Of the atoms in its outer 1 Å, 3 of 6 O have risen by 0.24 to 0.47 Å and 2 of 6 Ba have risen by 0.10 to 0.11 Å. The rest have kept their heights within 0.1 Å."]}, "run_times": ["search of a film's placings with PET-MAD (128 atoms): 113 s on 16 vCPUs (AMD EPYC).", "r²SCAN+rVV10 relaxation of a slab, 5 runs (60 to 128 atoms): 46 to 1,666 s each on 16 vCPUs (AMD EPYC, Intel Xeon).", "r²SCAN+rVV10 levels of a slab (128 atoms): 104 s on 16 vCPUs (AMD EPYC)."]}